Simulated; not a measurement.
{"what": "The passage of one Li atom through monolayer 1H-MoS₂ with Re in place of one Mo.", "series": ["Metals through monolayer 1H-MoS₂ with Re in place of one Mo (the metal changes)", "Li through openings in monolayer 1H-MoS₂ (the opening changes)"], "method": "Plane-wave PAW DFT in our DFT code, with a smooth cutoff about 450 eV, Gaussian smearing of 0.01 eV, a dipole correction and a search for lower electronic states at each minimum and top. Structures, and every value that names no other method, are from r²SCAN+rVV10 on Γ alone, at its own lattice constant. The values of HSE06+rVV10, rev-vdW-DF2, RPBE are single points at those structures, and not their own minima or saddles. HSE06's rVV10 has our DFT code's own fitted damping. RPBE has no dispersion. Each value under energies includes the change that r²SCAN+rVV10 gave on a Γ-centred 3×3 k-mesh. The periodic cell is neutral, with one guest, and the sheet free-standing, with no substrate, metal film or field. Energies are static, with no zero-point or thermal terms, and with collinear spin and no spin–orbit coupling.", "search": "The learned potential PET-MAD-S 1.6 proposed the structures: it dropped the atom on up to ten spots of each face (or of one, where they're alike) and put it at 16 random places in the sheet, all within 2.4 Å of the defect's middle, and relaxed 4 ways through, of which 1 had its minima relaxed in DFT. The minima and tops given here were then relaxed in r²SCAN+rVV10, with every atom free and the cell fixed, the tops by a climbing elastic band. The atom was also dropped into the widest channel in r²SCAN+rVV10 itself. The path is the lowest over all those hops, which may be joined through copies by symmetry. Hops that looked far lower than the highest weren't climbed. No path was tried on which the atom stays behind in place of one of the sheet's, so a lower route may exist. The landings and the path were chosen on the coarser k-mesh. In choosing the deepest minimum, two more within 0.15 eV of the lowest were also compared on the finer one.", "lab_check": "The barriers are unchecked, as we found no measured one for a metal's passage through a known opening. Against related measurements, mostly on supported sheets or bulk crystals, r²SCAN+rVV10 missed two of our marks. Taking a top under the free atom's energy plus 0.3 eV as passable, it gave 4 of 5 reported outcomes (3 of them inferred with DFT's help), but not the only one that was blocked, Au at bilayer silica. For K on graphene it gave a binding 46% (0.46 eV) stronger, and a height just over 7% lower, than those on graphite, against marks of 25% and 7%. It met our marks on 6 bond lengths in graphene's holes (1.2% off on average; 4 are EXAFS fits of N-doped carbon powders) and on adatoms' sites and magnetism (5 of 6 right, but not Co's site).", "known_errors": "The search can miss a lower path or minimum. A second one, with other random starts and twice the effort, moved 5 of 58 random cases' barriers by over 0.1 eV: one down by 0.4 eV (53%), and four up by 8 to 14%. Another learned potential led DFT to a barrier over 0.1 eV lower in 2 of 27 (by 4 to 5%), and to such a deeper minimum in 1 of 28 (by 7% of its binding). Cells about twice as large moved 10 barriers by 0.05 eV on average (1.5% of their mean, but 45% of the smallest), and their binding energies by up to 7%, though the cases that depend most on the k-mesh weren't among them. In 4 cases VASP, on the same structures, differed by up to 0.02 eV in the barrier (at most 8%) and up to 0.13 eV in the binding energy (29% of that one).", "definitions": "A minimum counts if the guest has pulled none of the sheet's atoms from its place and lies within 3.2 Å of the defect's axis, or else only where no other was found. A landing is the lowest such one that an atom dropped from that side relaxed into, which can lie within the sheet, or at which the proposed paths stopped at over 2.1 Å from the middle on that side, if the way from there has the same top. A barrier is the path's top over that landing, so it leaves out the energy to get away again afterwards. The binding energy is the free atom's and the empty sheet's, less that of the deepest minimum that counts, which needn't lie on the path. A height is over the sheet's middle plane, as that lies about the atom. The solid metal is bcc Li.", "empty_sheet": {"cell": "Mo26S54Re1", "unstrained_lattice_constant_A": 3.172, "faces_are_alike": true, "widest_straight_channel_radius_to_the_nuclei_A": 1.83, "cell_moment_muB": {"r²SCAN+rVV10": 1.0, "HSE06+rVV10": 1.0, "rev-vdW-DF2": 1.0, "RPBE": 1.0}, "about_the_moments": "On the finer k-mesh r²SCAN+rVV10 gives the cell 0.78 μB, so these moments, and the splitting of any levels, come partly from the coarser one.", "highest_filled_and_lowest_empty_level_from_the_upper_vacuum_eV": {"r²SCAN+rVV10": [-4.59, -4.41], "HSE06+rVV10": [-4.72, -4.29]}, "about": "This is the lowest form that was found from starts near the plain cut. One whose atoms have hopped to other sites could be lower.", "largest_move_as_the_opening_relaxed_A": 0.03}, "free_atom_moment_muB": {"r²SCAN+rVV10": 1.0, "HSE06+rVV10": 1.0, "rev-vdW-DF2": 1.0, "RPBE": 1.0}, "energies": {"barrier_from_above_eV": {"r²SCAN+rVV10": 3.28, "HSE06+rVV10": 3.0, "rev-vdW-DF2": 3.39, "RPBE": 3.35}, "binding_energy_eV": {"r²SCAN+rVV10": 2.11, "HSE06+rVV10": 2.21, "rev-vdW-DF2": 2.01, "RPBE": 1.71}, "top_over_the_free_atom_eV": {"r²SCAN+rVV10": 1.17, "HSE06+rVV10": 0.78, "rev-vdW-DF2": 1.38, "RPBE": 1.64}, "deepest_minimum_over_the_solid_metal_eV": {"r²SCAN+rVV10": -0.49}, "top_over_the_solid_metal_eV": {"r²SCAN+rVV10": 2.79}, "deepest_minimum_over_an_adatom_on_the_perfect_sheet_eV": {"r²SCAN+rVV10": -0.21, "HSE06+rVV10": -0.28, "rev-vdW-DF2": -0.28, "RPBE": -0.3}, "top_over_an_adatom_on_the_perfect_sheet_eV": {"r²SCAN+rVV10": 3.07, "HSE06+rVV10": 2.71, "rev-vdW-DF2": 3.1, "RPBE": 3.05}}, "agreement": {"barrier_from_above": "The 4 functionals span 0.39 eV (12% of r²SCAN+rVV10's value), and agree on the sign.", "binding_energy": "The 4 functionals span 0.50 eV (24% of r²SCAN+rVV10's value), and agree on the sign.", "top_over_the_free_atom": "The 4 functionals span 0.86 eV (74% of r²SCAN+rVV10's value), and agree on the sign."}, "rates": {"about": "log₁₀ of the passages a second of an atom at the upper landing, by Arrhenius's law with an assumed, and not calculated, attempt frequency of 10¹³ per second. It leaves out getting away on the far side, and the atom's leaving by easier ways.", "at_100_C": {"r²SCAN+rVV10": -31.3, "HSE06+rVV10": -27.5, "rev-vdW-DF2": -32.8, "RPBE": -32.2, "spread_in_decades": 5.3}, "at_400_C": {"r²SCAN+rVV10": -11.6, "HSE06+rVV10": -9.5, "rev-vdW-DF2": -12.4, "RPBE": -12.1, "spread_in_decades": 2.9}}, "landing_from_above": {"height_A": 3.01, "nearest_neighbours_A": {"S": [2.38, 2.39, 2.41], "Mo": [3.02]}, "guest_hirshfeld_moment_muB": 0.0, "guest_bader_charge_e": 0.91, "largest_move_of_a_sheet_atom_A": 0.25, "cell_moment_muB": {"r²SCAN+rVV10": 0.0, "HSE06+rVV10": 0.0, "rev-vdW-DF2": 0.0, "RPBE": 0.0}, "highest_filled_and_lowest_empty_level_from_the_upper_vacuum_eV": {"r²SCAN+rVV10": [-4.29, -3.96], "HSE06+rVV10": [-4.58, -3.83]}}, "top_of_the_path": {"height_A": 0.0, "nearest_neighbours_A": {"Re": [2.17], "Mo": [2.17, 2.17], "S": [2.31, 2.31, 2.31, 2.31, 2.4, 2.4]}, "guest_hirshfeld_moment_muB": 0.0, "guest_bader_charge_e": 0.8, "sheet_bonds_opened": ["Mo–Re from 3.18 to 3.78 Å", "Mo–Re from 3.18 to 3.78 Å"], "largest_move_of_a_sheet_atom_A": 0.36, "cell_moment_muB": {"r²SCAN+rVV10": 0.0, "HSE06+rVV10": 2.0, "rev-vdW-DF2": 0.0, "RPBE": 0.0}, "highest_filled_and_lowest_empty_level_from_the_upper_vacuum_eV": {"r²SCAN+rVV10": [-5.75, -4.91], "HSE06+rVV10": [-6.15, -4.78]}, "energy_of_bending_the_sheet_alone_eV": 1.93}, "path": {"about": "From above to below, in r²SCAN+rVV10, without the finer mesh. Energies count from the landing from above, and the images' include the smearing's entropy.", "steps": [{"minimum_eV": 0.0, "height_A": 3.01, "nearest_neighbours_A": {"S": [2.38, 2.39, 2.41], "Mo": [3.02]}}, {"hop": "not climbed, as it looked far lower than the highest"}, {"minimum_eV": 0.08, "height_A": 3.06, "nearest_neighbours_A": {"S": [2.4, 2.4, 2.4], "Re": [3.06]}}, {"hop": "not climbed, as it looked far lower than the highest"}, {"minimum_eV": 0.1, "height_A": 3.11, "nearest_neighbours_A": {"S": [2.41, 2.41, 2.43]}}, {"hop": "climbed", "top_eV": "at one of its ends", "images_height_A": [3.11, 2.47, 1.88, 1.15, 0.53, 0.0], "images_eV": [0.1, 0.54, 1.47, 2.7, 3.25, 3.3], "images_cell_moment_muB": [0.0, 0.0, 0.0, 0.0, 0.0, 0.0]}, {"minimum_eV": 3.3, "height_A": 0.0, "nearest_neighbours_A": {"Re": [2.17], "Mo": [2.17, 2.17], "S": [2.31, 2.31, 2.31, 2.31, 2.4, 2.4]}}, {"hop": "a copy of another by symmetry", "top_eV": "at one of its ends", "images_height_A": [-0.0, -0.53, -1.15, -1.88, -2.47, -3.11], "images_eV": [3.3, 3.25, 2.7, 1.47, 0.54, 0.1], "images_cell_moment_muB": [0.0, 0.0, 0.0, 0.0, 0.0, 0.0]}, {"minimum_eV": 0.1, "height_A": -3.11, "nearest_neighbours_A": {"S": [2.41, 2.41, 2.43]}}, {"hop": "not climbed, as it looked far lower than the highest"}, {"minimum_eV": 0.08, "height_A": -3.06, "nearest_neighbours_A": {"S": [2.4, 2.4, 2.4], "Re": [3.06]}}, {"hop": "not climbed, as it looked far lower than the highest"}, {"minimum_eV": 0.0, "height_A": -3.01, "nearest_neighbours_A": {"S": [2.38, 2.39, 2.41], "Mo": [3.02]}}], "crosses_this_far_from_the_axis_A": 1.8}, "structures": {"about": "Cartesian positions in Å, from r²SCAN+rVV10, of the guest and of 24 of the sheet's atoms about its way.", "cell": [[14.276, 8.242, 0.0], [-14.276, 8.242, 0.0], [0.0, 0.0, 17.0]], "empty": ["Mo 3.18 0.01 0.00", "S -3.18 1.84 1.56", "S -3.18 1.84 -1.56", "Re 0.00 0.00 0.00", "S 1.57 -0.91 1.54", "S 1.57 -0.91 -1.54", "Mo -1.60 2.75 0.00", "S 0.00 1.81 1.54", "S 0.00 1.81 -1.54", "Mo 1.60 2.75 0.00", "S 3.18 1.84 1.56", "S 3.18 1.84 -1.56", "Mo 0.00 -5.50 0.00", "Mo -1.58 -2.76 0.00", "S 0.00 -3.67 1.56", "S 0.00 -3.67 -1.56", "Mo 1.58 -2.76 0.00", "S 3.17 -3.66 1.56", "S 3.17 -3.66 -1.56", "S -3.17 -3.66 1.56", "S -3.17 -3.66 -1.56", "Mo -3.18 0.01 0.00", "S -1.57 -0.91 1.54", "S -1.57 -0.91 -1.54"], "landing_from_above": ["Li 1.55 -2.63 3.02", "Mo 3.29 0.06 0.01", "S -3.17 1.82 1.55", "S -3.17 1.81 -1.56", "Re -0.21 -0.13 0.01", "S 1.56 -0.80 1.50", "S 1.56 -0.83 -1.48", "Mo -1.58 2.72 0.00", "S 0.04 1.76 1.49", "S 0.05 1.75 -1.49", "Mo 1.68 2.80 0.00", "S 3.23 1.87 1.56", "S 3.22 1.86 -1.56", "Mo 0.00 -5.49 0.01", "Mo -1.64 -2.73 0.01", "S -0.04 -3.66 1.56", "S -0.02 -3.64 -1.54", "Mo 1.57 -2.71 0.01", "S 3.18 -3.64 1.56", "S 3.16 -3.63 -1.54", "S -3.21 -3.68 1.56", "S -3.20 -3.68 -1.56", "Mo -3.19 -0.03 0.00", "S -1.68 -0.96 1.63", "S -1.67 -0.96 -1.61"], "top_of_the_path": ["Li 0.00 -1.80 0.00", "Mo 3.17 0.02 0.00", "S -3.16 1.85 1.56", "S -3.16 1.85 -1.55", "Re 0.00 0.36 0.00", "S 1.54 -0.91 1.48", "S 1.54 -0.91 -1.48", "Mo -1.56 2.82 0.00", "S 0.00 2.00 1.63", "S 0.00 2.00 -1.63", "Mo 1.56 2.82 0.00", "S 3.16 1.85 1.56", "S 3.16 1.85 -1.55", "Mo 0.00 -5.53 0.00", "Mo -1.86 -2.93 0.00", "S 0.00 -3.67 1.51", "S 0.00 -3.67 -1.51", "Mo 1.86 -2.93 0.00", "S 3.31 -3.75 1.63", "S 3.31 -3.75 -1.63", "S -3.31 -3.75 1.63", "S -3.31 -3.75 -1.63", "Mo -3.17 0.02 0.00", "S -1.54 -0.91 1.48", "S -1.54 -0.91 -1.48"]}, "run_times": ["relaxation with r²SCAN+rVV10 in our DFT code (3 atoms): 6 s on 8 vCPUs (AMD EPYC).", "starting structures, relaxed by the learned potential PET-MAD-S 1.6 (81 atoms): 41 s on 4 vCPUs (AMD EPYC).", "r²SCAN+rVV10 relaxations in our DFT code, with searches for lower electronic states, 9 runs (81 to 82 atoms): 72 to 610 s each on 16 vCPUs (AMD EPYC, AMD EPYC 9755, Intel Xeon, Intel Xeon 6975P-C, Intel Xeon Platinum 8488C).", "a search for resting places and paths, by the learned potential PET-MAD-S 1.6 (82 atoms): 627 s on 8 vCPUs (Intel Xeon).", "r²SCAN+rVV10 climbing elastic band in our DFT code, with a search for lower electronic states at its top (82 atoms): 340 s on 16 vCPUs (AMD EPYC).", "single points in our DFT code, with searches for lower electronic states, by r²SCAN+rVV10, rev-vdW-DF2, RPBE, 6 runs (1 to 82 atoms): 48 to 1,990 s each on 16 vCPUs (AMD EPYC, AMD EPYC 9755, Intel Xeon, Intel Xeon 6975P-C).", "HSE06+rVV10 single point in our DFT code, started from r²SCAN+rVV10's, with searches for lower electronic states, 2 runs (82 atoms): 2,480 to 4,376 s each on 16 vCPUs (Intel Xeon).", "single points in our DFT code, with searches for lower electronic states, by r²SCAN+rVV10 (81 atoms): 317 s on 16 vCPUs (AMD EPYC 9755).", "HSE06+rVV10 single point in our DFT code, started from r²SCAN+rVV10's, with searches for lower electronic states, 2 runs (1 to 81 atoms): 12 to 29 s each on one H200.", "r²SCAN+rVV10 relaxation of the solid metal in our DFT code (1 atoms): 15 s on 8 vCPUs (AMD EPYC)."]}